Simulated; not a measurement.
{"material": "TaCr₂ on GaSb(110)", "family": "metallic compounds on III–V and II–VI semiconductors", "design": {"semiconductor": "GaSb", "face": "(110)", "contact": "TaCr2"}, "name": "TaCr₂ on GaSb(110)", "semiconductor": "GaSb", "semiconductor_face": "(110)", "contact": "TaCr2", "contact_structure": "relaxed from COD 1527318", "contact_space_group": "P6_3/mmc", "spin": "none, so any magnetic order is left out", "terminating_element": null, "segregated_element": null, "method": "Periodic cells of alternating semiconductor and contact, each with two interfaces and its own orientation of the contact, which takes the strain. The learned potential PET-MAD chose each cell's endings and arrangement. Our DFT code then relaxed all but the semiconductor's middle in r²SCAN (PAW, 480 eV). A barrier joins r²SCAN's Fermi level to the bulk's HSE06 band edges through the electrostatic potential in that middle, with spin–orbit coupling in the valence edge. It and the interface energy are means of the cell's two interfaces. The interface energy is against the bulk semiconductor and the strained contact, whose strain energy is the learned potential's, at the chemical potentials given, which are in the middle of any range that is left free, and against the pure element for any added atoms. That with no reservoir has each cell at the potentials that favour it least, of those that the two crystals allow. A relaxation has settled once its forces are under 0.12 eV/Å and the next step promises under 0.03 eV, or once they are under 0.35 eV/Å and two steps have gained under 0.03 eV.", "check_against_measurements": {"summary": "This method failed its comparison with measurements on such contacts. Against 47 published barriers of cleanly laid contacts on III–V crystals, nearly all pure metals and two on an antimony-covered face, it was 0.30 eV off (root mean square), and 0.19 eV too low on average. The difference between two contacts on one crystal was 0.22 eV off, which is worse than the 0.17 eV of predicting none, though the difference between two semiconductors under one metal did beat that. These compounds, the ordered alloys and interface energies are unchecked. So these values are this method's, and aren't known to be a real contact's.", "properties": {}}, "notes": ["with one cell, the barrier is that of the arrangement found, and another search could give a different one", "every interface is clean and at 0 K; the search lets the outer 3 to 4 Å of each crystal mix, which for a reactive metal can take up most or all of the contact, as that may be only 11 Å thick", "the search is short and can miss the lowest arrangement, and the barriers have no image lowering or band bending", "the k-mesh is shifted to leave out the zone's centre, so states at a band's very edge aren't sampled; a negative barrier means that the Fermi level lies in the band, and its size is rough", "VASP supplied the band edges' small steps from the k-mesh to the true extrema, and the spin–orbit shift"], "electron_barrier_eV": 0.37, "hole_barrier_eV": 0.17, "hse06_band_gap_eV": 0.54, "interface_energy_J_per_m2": 1.06, "interface_energy_with_no_reservoir_J_per_m2": 1.15, "values_are": "means over the cells", "cells_without_a_result": 0, "barrier_standard_error_eV": 0.14, "barrier_standard_error_is": "from the 0.14 eV by which such a contact's cells usually scatter", "chemical_potentials_against_the_elements_eV": {"Ga": -0.23, "Sb": -0.23, "Ta": -0.16, "Cr": -0.08}, "cells": [{"contact_face": "(0001)", "contact_strains_percent": [2.8, 0.8], "area_angstrom2": 106.4, "formula": "Cr63Ga53Sb53Ta39", "electron_barrier_eV": 0.37, "hole_barrier_eV": 0.17, "interface_energy_J_per_m2": 1.06, "k_mesh": [4, 2, 1], "largest_force_eV_per_angstrom": 0.117, "relaxation_settled": true, "thickest_mixed_layer_angstrom": 0.3, "contact_atoms": 102, "contact_atoms_over_3.6_angstrom_from_the_semiconductors": 67, "structure_from_the_learned_potential": {"lattice_angstrom": [[-8.672, 0.0, 0.0], [-4.336, -12.264, 0.0], [4.096, 5.872, 42.08]], "species": ["Cr", "Cr", "Cr", "Cr", "Cr", "Cr", "Cr", "Cr", "Cr", "Cr", "Cr", "Cr", "Cr", "Cr", "Cr", "Ta", "Ta", "Ta", "Ta", "Ta", "Cr", "Cr", "Cr", "Cr", "Ga", "Ta", "Ta", "Ta", "Ta", "Sb", "Ga", "Ga", "Sb", "Ga", "Sb", "Sb", "Sb", "Sb", "Ga", "Sb", "Ga", "Sb", "Sb", "Ga", "Ga", "Ga", "Ga", "Sb", "Sb", "Sb", "Sb", "Ga", "Ga", "Sb", "Sb", "Sb", "Sb", "Ga", "Ga", "Ga", "Ga", "Sb", "Sb", "Sb", "Sb", "Ga", "Ga", "Ga", "Ga", "Sb", "Sb", "Sb", "Sb", "Ga", "Ga", "Ga", "Ga", "Sb", "Sb", "Sb", "Sb", "Ga", "Ga", "Ga", "Ga", "Sb", "Sb", "Sb", "Sb", "Ga", "Ga", "Ga", "Ga", "Sb", "Sb", "Sb", "Sb", "Ga", "Ga", "Ga", "Ga", "Ga", "Ga", "Sb", "Sb", "Sb", "Ga", "Ga", "Sb", "Sb", "Ga", "Sb", "Ga", "Ga", "Sb", "Sb", "Ga", "Ga", "Ga", "Sb", "Sb", "Ga", "Ga", "Sb", "Sb", "Sb", "Sb", "Sb", "Ga", "Sb", "Ga", "Ga", "Ga", "Ta", "Ta", "Ta", "Ta", "Ta", "Ga", "Cr", "Cr", "Cr", "Cr", "Ta", "Ta", "Ta", "Ta", "Ta", "Cr", "Cr", "Cr", "Cr", "Cr", "Cr", "Cr", "Cr", "Cr", "Cr", "Cr", "Cr", "Cr", "Cr", "Cr", "Ta", "Ta", "Ta", "Ta", "Ta", "Cr", "Cr", "Cr", "Cr", "Cr", "Ta", "Ta", "Ta", "Ta", "Ta", "Cr", "Cr", "Cr", "Cr", "Cr", "Cr", "Cr", "Cr", "Cr", "Cr", "Cr", "Cr", "Cr", "Cr", "Cr", "Ta", "Ta", "Ta", "Ta", "Ta", "Cr", "Cr", "Cr", "Cr", "Cr", "Ta", "Ta", "Ta", "Ta", "Ta"], "cartesian_positions_angstrom": [[-12.122, -12.152, -16.155], [-7.786, -2.285, -16.155], [-1.261, -1.08, -16.098], [-7.792, -7.175, -16.079], [-5.59, -8.461, -16.076], [-3.452, -7.219, -16.072], [-3.426, -9.658, -16.079], [-7.768, -4.754, -16.078], [-9.925, -5.944, -16.067], [-5.572, -3.556, -16.076], [-9.908, -10.871, -16.073], [-7.77, -9.66, -16.061], [-3.435, -4.748, -16.052], [-7.772, -12.098, -16.06], [-3.443, -2.334, -16.053], [-5.605, -1.1, -14.743], [-5.542, -10.965, -14.647], [-1.226, -3.466, -14.63], [-9.961, -8.361, -14.611], [-5.611, -6.03, -14.599], [-11.407, -11.065, -14.17], [-7.006, -8.31, -14.11], [-7.044, -3.368, -14.107], [-2.751, -6.054, -14.042], [-8.286, -1.095, -13.926], [-4.155, -8.527, -13.784], [-8.491, -5.84, -13.764], [-8.51, -10.794, -13.726], [-4.198, -3.61, -13.7], [-2.732, -1.081, -13.68], [-8.574, -8.117, -12.226], [-5.305, -0.861, -12.184], [-6.241, -9.889, -12.105], [-4.262, -6.279, -12.08], [-10.767, -9.809, -12.06], [-1.86, -4.615, -12.021], [-6.48, -4.691, -11.95], [-8.636, -1.345, -10.153], [-2.038, -2.975, -9.846], [-4.419, -1.641, -9.785], [-6.677, -3.074, -9.709], [-4.281, -7.493, -9.659], [-8.595, -7.691, -9.579], [-6.38, -9.115, -9.528], [-10.824, -9.061, -9.499], [-8.671, -0.192, -7.73], [-4.356, -0.005, -7.634], [-2.163, -4.503, -7.63], [-6.447, -10.829, -7.554], [-10.903, -10.809, -7.555], [-6.516, -4.576, -7.555], [-8.686, -6.031, -7.519], [-4.316, -6.023, -7.507], [-8.672, -7.665, -5.42], [-4.336, -7.665, -5.42], [-4.336, -1.533, -5.42], [-8.672, -1.533, -5.42], [-6.504, -3.066, -5.42], [-2.168, -3.066, -5.42], [-6.504, -9.198, -5.42], [-10.84, -9.198, -5.42], [-6.504, -4.599, -3.252], [-2.168, -4.599, -3.252], [-6.504, -10.731, -3.252], [-10.84, -10.731, -3.252], [-4.336, 0.0, -3.252], [0.0, 0.0, -3.252], [-4.336, -6.132, -3.252], [-8.672, -6.132, -3.252], [-4.336, -1.533, -1.084], [-8.672, -1.533, -1.084], [-4.336, -7.665, -1.084], [-8.672, -7.665, -1.084], [-6.504, -9.198, -1.084], [-10.84, -9.198, -1.084], [-2.168, -3.066, -1.084], [-6.504, -3.066, -1.084], [-6.504, -10.731, 1.084], [-10.84, -10.731, 1.084], [-2.168, -4.599, 1.084], [-6.504, -4.599, 1.084], [-4.336, -6.132, 1.084], [-8.672, -6.132, 1.084], [0.0, 0.0, 1.084], [-4.336, 0.0, 1.084], [-4.336, -7.665, 3.252], [-8.672, -7.665, 3.252], [-8.672, -1.533, 3.252], [-4.336, -1.533, 3.252], [-2.168, -3.066, 3.252], [-6.504, -3.066, 3.252], [-10.84, -9.198, 3.252], [-6.504, -9.198, 3.252], [-2.168, -4.599, 5.42], [-6.504, -4.599, 5.42], [-10.84, -10.731, 5.42], [-6.504, -10.731, 5.42], [0.0, 0.0, 5.42], [-4.336, 0.0, 5.42], [-8.672, -6.132, 5.42], [-4.336, -6.132, 5.42], [-6.54, -9.12, 7.525], [-10.808, -9.129, 7.54], [-8.67, -1.558, 7.576], [-4.34, -1.6, 7.588], [-4.338, -7.64, 7.598], [-2.16, -3.114, 7.604], [-6.515, -3.12, 7.613], [-8.676, -7.563, 7.698], [-6.577, -10.757, 9.574], [-4.329, -12.118, 9.605], [-10.757, -10.741, 9.621], [-4.334, -0.072, 9.742], [-4.353, -6.142, 9.811], [-2.188, -4.609, 9.826], [-6.51, -4.602, 9.849], [-8.679, -6.155, 10.078], [-2.295, -2.708, 11.652], [-6.417, -2.735, 11.715], [-8.685, -1.352, 11.733], [-4.345, -8.002, 11.751], [-6.623, -9.386, 11.789], [-10.712, -9.336, 11.836], [-4.348, -1.158, 12.157], [-8.632, -7.656, 12.453], [-6.613, -10.977, 14.017], [-1.937, -3.869, 14.019], [-10.757, -10.765, 14.155], [-8.723, -0.307, 14.181], [-6.472, -3.654, 14.198], [-10.806, -6.437, 14.301], [-4.476, -7.557, 14.31], [-6.688, -6.392, 14.353], [-4.443, -0.016, 15.696], [-4.372, -5.065, 15.78], [-8.755, -7.498, 15.818], [-4.404, -9.984, 15.849], [-8.701, -2.594, 15.869], [-3.042, -2.467, 15.98], [-7.202, -0.192, 16.115], [-7.404, -9.798, 16.151], [-2.944, -7.595, 16.207], [-7.36, -5.038, 16.263], [-1.511, -0.126, 16.636], [-5.869, -7.515, 16.716], [-10.158, -5.05, 16.713], [-5.798, -2.512, 16.735], [-10.178, -9.896, 16.807], [-3.67, -3.804, 18.099], [-1.507, -2.561, 18.11], [-3.679, -1.288, 18.114], [-8.014, -11.169, 18.14], [-5.803, -0.09, 18.148], [-5.806, -5.019, 18.147], [-5.827, -9.952, 18.15], [-12.357, -11.156, 18.155], [-3.691, -6.238, 18.158], [-8.01, -1.34, 18.152], [-8.001, -3.767, 18.174], [-8.02, -6.266, 18.175], [-3.704, -8.73, 18.186], [-8.017, -8.691, 18.186], [-10.171, -7.466, 18.189], [-5.836, -2.555, 19.654], [-1.505, -0.117, 19.621], [-10.181, -9.93, 19.687], [-5.842, -7.474, 19.652], [-10.182, -5.01, 19.648], [-7.274, -5.006, 20.106], [-2.945, -2.564, 20.063], [-7.287, -0.113, 20.094], [-7.274, -9.938, 20.105], [-2.956, -7.464, 20.116], [-8.724, -2.56, 20.583], [-4.385, -0.114, 20.585], [-4.39, -9.932, 20.586], [-8.722, -7.469, 20.564], [-4.388, -5.013, 20.578], [-6.552, -1.352, 22.082], [-6.548, -11.179, 22.076], [-10.89, -8.713, 22.087], [-6.549, -6.251, 22.067], [-2.216, -3.798, 22.071], [-4.404, -2.559, 22.072], [-0.078, -0.117, 22.079], [-8.743, -9.929, 22.082], [-4.401, -7.468, 22.079], [-8.747, -5.009, 22.075], [-6.55, -3.763, 22.081], [-2.218, -1.326, 22.072], [-10.892, -11.144, 22.088], [-6.55, -8.688, 22.07], [-2.218, -6.221, 22.079], [-8.728, -2.559, 23.584], [-4.389, -0.116, 23.579], [-4.389, -9.935, 23.57], [-8.726, -7.47, 23.542], [-4.389, -5.006, 23.566], [-7.275, -5.005, 24.045], [-2.952, -2.568, 24.061], [-7.286, -0.107, 24.073], [-7.277, -9.935, 24.046], [-2.952, -7.47, 24.066], [-5.845, -2.554, 24.52], [-1.507, -0.118, 24.526], [-10.185, -9.926, 24.508], [-5.832, -7.471, 24.459], [-10.183, -5.016, 24.501]]}, "structure_relaxed_in_r2scan": {"lattice_angstrom": [[-8.672, 0.0, 0.0], [-4.336, -12.264, 0.0], [4.094, 5.94, 42.059]], "species": ["Cr", "Cr", "Cr", "Cr", "Cr", "Cr", "Cr", "Cr", "Cr", "Cr", "Cr", "Cr", "Cr", "Cr", "Cr", "Ta", "Ta", "Ta", "Ta", "Ta", "Cr", "Cr", "Cr", "Cr", "Ga", "Ta", "Ta", "Ta", "Ta", "Sb", "Ga", "Ga", "Sb", "Ga", "Sb", "Sb", "Sb", "Sb", "Ga", "Sb", "Ga", "Sb", "Sb", "Ga", "Ga", "Ga", "Ga", "Sb", "Sb", "Sb", "Sb", "Ga", "Ga", "Sb", "Sb", "Sb", "Sb", "Ga", "Ga", "Ga", "Ga", "Sb", "Sb", "Sb", "Sb", "Ga", "Ga", "Ga", "Ga", "Sb", "Sb", "Sb", "Sb", "Ga", "Ga", "Ga", "Ga", "Sb", "Sb", "Sb", "Sb", "Ga", "Ga", "Ga", "Ga", "Sb", "Sb", "Sb", "Sb", "Ga", "Ga", "Ga", "Ga", "Sb", "Sb", "Sb", "Sb", "Ga", "Ga", "Ga", "Ga", "Ga", "Ga", "Sb", "Sb", "Sb", "Ga", "Ga", "Sb", "Sb", "Ga", "Sb", "Ga", "Ga", "Sb", "Sb", "Ga", "Ga", "Ga", "Sb", "Sb", "Ga", "Ga", "Sb", "Sb", "Sb", "Sb", "Sb", "Ga", "Sb", "Ga", "Ga", "Ga", "Ta", "Ta", "Ta", "Ta", "Ta", "Ga", "Cr", "Cr", "Cr", "Cr", "Ta", "Ta", "Ta", "Ta", "Ta", "Cr", "Cr", "Cr", "Cr", "Cr", "Cr", "Cr", "Cr", "Cr", "Cr", "Cr", "Cr", "Cr", "Cr", "Cr", "Ta", "Ta", "Ta", "Ta", "Ta", "Cr", "Cr", "Cr", "Cr", "Cr", "Ta", "Ta", "Ta", "Ta", "Ta", "Cr", "Cr", "Cr", "Cr", "Cr", "Cr", "Cr", "Cr", "Cr", "Cr", "Cr", "Cr", "Cr", "Cr", "Cr", "Ta", "Ta", "Ta", "Ta", "Ta", "Cr", "Cr", "Cr", "Cr", "Cr", "Ta", "Ta", "Ta", "Ta", "Ta"], "cartesian_positions_angstrom": [[-12.106, -12.189, -16.088], [-7.776, -2.336, -16.115], [-1.253, -1.144, -16.034], [-7.8, -7.242, -16.018], [-5.584, -8.531, -16.032], [-3.456, -7.28, -16.025], [-3.408, -9.696, -16.059], [-7.741, -4.837, -16.046], [-9.919, -5.996, -16.005], [-5.544, -3.632, -16.044], [-9.888, -10.927, -16.047], [-7.748, -9.715, -16.042], [-3.398, -4.821, -16.031], [-7.726, -12.187, -16.041], [-3.398, -2.388, -16.024], [-5.552, -1.156, -14.7], [-5.532, -11.032, -14.645], [-1.189, -3.526, -14.618], [-9.947, -8.417, -14.582], [-5.59, -6.102, -14.599], [-11.293, -11.118, -14.262], [-6.941, -8.333, -14.068], [-6.991, -3.462, -14.26], [-2.67, -6.18, -13.998], [-8.231, -1.159, -13.851], [-4.131, -8.587, -13.76], [-8.475, -5.911, -13.712], [-8.391, -10.773, -13.81], [-4.138, -3.727, -13.745], [-2.741, -1.159, -13.62], [-8.549, -8.206, -12.204], [-5.518, -0.344, -12.188], [-6.139, -9.953, -12.066], [-4.276, -6.332, -12.062], [-10.785, -9.879, -12.001], [-1.832, -4.636, -11.996], [-6.439, -4.653, -11.964], [-8.669, -1.322, -10.152], [-2.134, -2.895, -9.888], [-4.507, -1.491, -9.922], [-6.672, -3.031, -9.732], [-4.299, -7.498, -9.646], [-8.603, -7.696, -9.593], [-6.388, -9.137, -9.507], [-10.839, -9.061, -9.451], [-8.681, -0.196, -7.718], [-4.373, -0.033, -7.651], [-2.187, -4.461, -7.661], [-6.464, -10.849, -7.537], [-10.913, -10.825, -7.528], [-6.523, -4.547, -7.574], [-8.7, -6.009, -7.531], [-4.326, -6.002, -7.504], [-8.672, -7.665, -5.42], [-4.336, -7.665, -5.42], [-4.336, -1.533, -5.42], [-8.672, -1.533, -5.42], [-6.504, -3.066, -5.42], [-2.168, -3.066, -5.42], [-6.504, -9.198, -5.42], [-10.84, -9.198, -5.42], [-6.504, -4.599, -3.252], [-2.168, -4.599, -3.252], [-6.504, -10.731, -3.252], [-10.84, -10.731, -3.252], [-4.336, 0.0, -3.252], [0.0, 0.0, -3.252], [-4.336, -6.132, -3.252], [-8.672, -6.132, -3.252], [-4.336, -1.533, -1.084], [-8.672, -1.533, -1.084], [-4.336, -7.665, -1.084], [-8.672, -7.665, -1.084], [-6.504, -9.198, -1.084], [-10.84, -9.198, -1.084], [-2.168, -3.066, -1.084], [-6.504, -3.066, -1.084], [-6.504, -10.731, 1.084], [-10.84, -10.731, 1.084], [-2.168, -4.599, 1.084], [-6.504, -4.599, 1.084], [-4.336, -6.132, 1.084], [-8.672, -6.132, 1.084], [0.0, 0.0, 1.084], [-4.336, 0.0, 1.084], [-4.336, -7.665, 3.252], [-8.672, -7.665, 3.252], [-8.672, -1.533, 3.252], [-4.336, -1.533, 3.252], [-2.168, -3.066, 3.252], [-6.504, -3.066, 3.252], [-10.84, -9.198, 3.252], [-6.504, -9.198, 3.252], [-2.168, -4.599, 5.42], [-6.504, -4.599, 5.42], [-10.84, -10.731, 5.42], [-6.504, -10.731, 5.42], [0.0, 0.0, 5.42], [-4.336, 0.0, 5.42], [-8.672, -6.132, 5.42], [-4.336, -6.132, 5.42], [-6.548, -9.127, 7.536], [-10.815, -9.134, 7.55], [-8.68, -1.546, 7.578], [-4.353, -1.603, 7.58], [-4.346, -7.645, 7.598], [-2.167, -3.107, 7.598], [-6.53, -3.113, 7.604], [-8.683, -7.568, 7.681], [-6.611, -10.768, 9.585], [-4.347, -12.116, 9.623], [-10.767, -10.744, 9.632], [-4.358, -0.109, 9.756], [-4.368, -6.152, 9.811], [-2.198, -4.614, 9.811], [-6.519, -4.597, 9.834], [-8.688, -6.152, 10.026], [-2.307, -2.728, 11.652], [-6.427, -2.747, 11.719], [-8.698, -1.365, 11.749], [-4.392, -7.996, 11.762], [-6.655, -9.399, 11.811], [-10.754, -9.337, 11.854], [-4.358, -1.166, 12.191], [-8.669, -7.642, 12.368], [-6.612, -10.925, 14.066], [-1.953, -3.896, 14.028], [-10.773, -10.816, 14.142], [-8.784, -0.321, 14.178], [-6.461, -3.712, 14.196], [-10.766, -6.474, 14.305], [-4.439, -7.588, 14.321], [-6.68, -6.406, 14.367], [-4.449, -0.017, 15.703], [-4.354, -5.048, 15.808], [-8.74, -7.51, 15.868], [-4.378, -9.998, 15.88], [-8.674, -2.613, 15.87], [-3.029, -2.449, 15.964], [-7.215, -0.221, 16.12], [-7.365, -9.779, 16.278], [-2.929, -7.563, 16.279], [-7.338, -5.063, 16.342], [-1.524, -0.156, 16.666], [-5.828, -7.516, 16.731], [-10.137, -5.022, 16.717], [-5.789, -2.512, 16.716], [-10.18, -9.928, 16.797], [-3.658, -3.792, 18.092], [-1.495, -2.552, 18.109], [-3.699, -1.272, 18.097], [-8.017, -11.181, 18.151], [-5.812, -0.084, 18.126], [-5.79, -4.997, 18.143], [-5.816, -9.968, 18.159], [-12.347, -11.164, 18.152], [-3.672, -6.227, 18.143], [-8.019, -1.326, 18.138], [-7.989, -3.744, 18.156], [-7.993, -6.251, 18.158], [-3.704, -8.735, 18.184], [-8.006, -8.695, 18.179], [-10.166, -7.464, 18.148], [-5.824, -2.538, 19.635], [-1.512, -0.123, 19.635], [-10.178, -9.917, 19.692], [-5.828, -7.465, 19.666], [-10.166, -4.995, 19.643], [-7.262, -4.995, 20.086], [-2.937, -2.554, 20.067], [-7.28, -0.109, 20.1], [-7.265, -9.938, 20.105], [-2.942, -7.453, 20.095], [-8.705, -2.553, 20.584], [-4.383, -0.104, 20.598], [-4.384, -9.924, 20.587], [-8.714, -7.456, 20.556], [-4.374, -5.003, 20.578], [-6.537, -1.341, 22.082], [-6.533, -11.178, 22.084], [-10.876, -8.697, 22.096], [-6.534, -6.247, 22.075], [-2.194, -3.804, 22.06], [-4.399, -2.555, 22.062], [-0.066, -0.103, 22.08], [-8.72, -9.92, 22.08], [-4.406, -7.458, 22.086], [-8.725, -5.003, 22.072], [-6.532, -3.748, 22.079], [-2.206, -1.325, 22.071], [-10.872, -11.124, 22.094], [-6.538, -8.677, 22.079], [-2.202, -6.218, 22.085], [-8.713, -2.551, 23.584], [-4.378, -0.111, 23.598], [-4.372, -9.922, 23.569], [-8.699, -7.461, 23.559], [-4.378, -5.002, 23.562], [-7.254, -4.998, 24.051], [-2.942, -2.57, 24.075], [-7.273, -0.094, 24.082], [-7.251, -9.926, 24.062], [-2.937, -7.468, 24.076], [-5.84, -2.537, 24.523], [-1.502, -0.122, 24.509], [-10.162, -9.916, 24.514], [-5.822, -7.471, 24.497], [-10.169, -5.014, 24.504]]}}], "notes_on_the_results": {"notes": ["the search could add or remove atoms at the chemical potentials given, as if from a reservoir, and the interface energy includes what that gained; had the two crystals been their only source, with pure elements left over, the same cells would give 1.15 J/m², or less if those elements reacted in turn", "the calculated gap is 0.2 to 0.4 eV narrower than the measured one"]}, "run_times": ["structure search with the learned potential PET-MAD (208 atoms): 1,519 s on 16 vCPUs (AMD EPYC).", "r²SCAN relaxation in our DFT code (208 atoms): 376 s on 60 vCPUs (AMD EPYC).", "r²SCAN single point in our DFT code (208 atoms): 1,280 s on 60 vCPUs (Intel Xeon)."]}